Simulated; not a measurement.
{"formula": "Na2BaH4", "space_group": "Cmcm", "property": "band gap", "method": {"name": "HSE06, without phonons or spin–orbit coupling, but for the values that name the coupling", "program": "dft", "known_error": "In our tests on 150 semiconductors to which it gave 1 to 4 eV, HSE06 missed the measured gap by 0.3 eV on average, and was up to about 1 eV too narrow in ionic ones."}, "notes": ["Coordinates of k are in the reciprocal axes of the conventional cell."], "values": {"band_gap_eV": 3.92, "gap_type": "direct", "valence_top_at": "Γ", "conduction_bottom_at": "Γ", "least_direct_gap_eV": 3.92, "band_gap_with_spin_orbit_eV": 3.9}, "structure": {"cell": {"a": 3.686, "b": 11.142, "c": 11.145}, "sites": [["Na", "8f", 0, 0.3648, 0.064], ["Ba", "4c", 0, 0.1056, 0.25], ["H", "4a", 0, 0, 0], ["H", "4c", 0, 0.4373, 0.25], ["H", "8f", 0, 0.2825, 0.6171]], "relaxed_in": "r²SCAN+rVV10", "starting_structure": "a calculated one from the Alexandria database"}, "ground_state": {"method": "r²SCAN+rVV10", "program": "dft", "energy_above_hull_meV_per_atom": 64, "band_gap_eV": 3.28, "magnetic_order": "none"}, "notes_on_the_results": {"notes": ["The valence bands are as high at the zone-boundary point k = (0, 0, 0.5), to within 0.01 eV.", "The gap with spin–orbit coupling is HSE06's, less the 0.02 eV that the coupling takes from the gap in r²SCAN on this structure."]}, "run_times": {"this_property": ["HSE06 single point with band energies (14 atoms, 24 k-points, bands at 4 k-points): 13 s on 16 vCPUs (Intel Xeon).", "r²SCAN single point, 2 runs (14 atoms): 10 s (48 k-points) and 19 s (180 k-points) on 4 vCPUs (Intel Xeon).", "r²SCAN single point with band energies (14 atoms, 48 k-points, bands at 71 k-points): 6 s on 16 vCPUs (Intel Xeon).", "r²SCAN single point with band energies, 3 runs (14 atoms, 48 k-points): from 10 s (bands at 10 k-points) to 16 s (bands at 21 k-points) on 4 vCPUs (Intel Xeon), summing to 37 s.", "r²SCAN+SOC single point with band energies (14 atoms, 48 k-points, with a search for the band edges over many further k-points): 10 s on 16 vCPUs (Intel Xeon).", "Together these used 12 vCPU-minutes.", "Of these, the runs added for a study of the band edges with spin–orbit coupling (methods run: r²SCAN, r²SCAN+SOC) used 8.7 vCPU-minutes.", "A calculation may also rest on runs that weren't added for it."]}}